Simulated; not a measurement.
{"formula": "CoPt3", "space_group": "Pm-3m", "property": "relaxed structure and ground state", "method": {"name": "r²SCAN+rVV10", "program": "dft", "spin_orbit_shift_from": {"band gap": "r²SCAN+rVV10+SOC", "formation energy": "r²SCAN+rVV10+SOC"}, "in_general": "The crystal is relaxed with density functional theory in a plane-wave PAW code, using r²SCAN+rVV10, with spin. That is r²SCAN, a meta-GGA functional, with the nonlocal rVV10 term for dispersion forces. DFT starts from a learned potential's guess (PET-MAD or PET-OMat) where that lies near the starting structure, and from the starting structure too where the guess goes far. A few collinear magnetic orders are tried wherever a moment survives, and the relaxation keeps the starting symmetry unless such an order lowers it. All this is at 0 K, for perfectly ordered crystals, without zero-point energy, spin–orbit coupling or a Hubbard U.", "caveats": ["In our tests, without rVV10, r²SCAN made most magnetic metals' net moments too large, a few by over half. A weak moment can be several times too large, and even a large one may not be real.", "r²SCAN puts the magnetic metals Cr, Fe and Co too low in energy beside many of their compounds, so one that has been made can seem unstable, most of all where that element is among its competing phases. In our tests, the formation energies of CoSb, Co₂P, Zr₂Co, HfCo₂, FeGe, FeSi and Cr₃Si lay about 0.1 to 0.2 eV per atom above measured ones, but those of Pt's alloys with Cr or Fe (CrPt₃, FePt, FePt₃ and Fe₃Pt) lay about as far below."]}, "notes": ["r²SCAN puts the magnetic metals Cr, Fe and Co too low in energy beside many of their compounds, so one that has been made can seem unstable, most of all where that element is among its competing phases. In our tests, the formation energies of CoSb, Co₂P, Zr₂Co, HfCo₂, FeGe, FeSi and Cr₃Si lay about 0.1 to 0.2 eV per atom above measured ones, but those of Pt's alloys with Cr or Fe (CrPt₃, FePt, FePt₃ and Fe₃Pt) lay about as far below.", "In our tests, without rVV10, r²SCAN made most magnetic metals' net moments too large, a few by over half. A weak moment can be several times too large, and even a large one may not be real."], "structure": {"cell": {"a": 3.856}, "sites": [["Co", "1a", 0, 0, 0], ["Pt", "3c", 0, 0.5, 0.5]], "relaxed_in": "r²SCAN+rVV10", "starting_structure": "a measured one from the Crystallography Open Database", "before_relaxation": {"space_group": "Pm-3m", "cell": {"a": 3.831}, "sites": [["Co", "1a", 0, 0, 0], ["Pt", "3c", 0, 0.5, 0.5]]}}, "values": {"volume_Å3_per_atom": 14.33, "density_g_per_cm3": 18.66, "formation_energy_eV_per_atom": -0.127, "cohesive_energy_eV_per_atom": 5.97, "band_gap_eV": 0.0, "formation_energy_with_spin_orbit_eV_per_atom": -0.112, "band_gap_with_spin_orbit_eV": 0.0, "magnetic_order": "ferromagnetic", "net_spin_moment_μB_per_formula_unit": 3.07, "largest_atomic_spin_moment_μB": 2.28}, "measured": ["Measured at an unlisted temperature: a = 3.831 Å (Geisler and Martin, Journal of Applied Physics 23, 375, 1952; COD 1524398). The relaxed volume is 2.0% larger."], "notes_on_the_results": {"notes": ["Relaxed CoPt₃: space group Pm-3m, 4 atoms in the primitive cell, 14.33 Å³ per atom, 18.66 g/cm³", "Neighbours: Co has 12 Pt at 2.73 Å [cuboctahedron]. Pt has 4 Co at 2.73 Å and 8 Pt at 2.73 Å [cuboctahedron]. The shortest Co–Co distance is 3.86 Å.", "Formation energy: −0.127 eV per atom, from ferromagnetic fcc Co (space group Fm-3m, lower in r²SCAN+rVV10 than its usual form) and fcc Pt (space group Fm-3m).", "Magnetism: ferromagnetic, with a net moment of 3.07 μB per formula unit (μ₀M = 0.624 T). The moments within atomic spheres, whose radii are about 0.4 of each atom's shortest bond and so grow with it, are Co 2.28, Pt 0.30 μB.", "This is the lowest state found from six collinear starts. On the structure relaxed from parallel spins, rougher runs with fewer k-points give the states these energies in meV per Co, by the share of Co–Co pairs that are opposed: parallel, 0; 1/6 at 3.85 Å, +28; 1/3 at 3.85 Å, +32; all at 3.85 Å, +39. With the full k-points, and relaxed only where that promised a gain, the best other state of short period lies 45 meV per Co higher. An order that turns over less often, as with two layers up and two down, or unevenly, as with one spin in four, lies closer to parallel spins, at +28 meV per Co in the rougher runs, but isn't counted as the best other state. The list leaves out further states, from +42 up.", "Band gap (r²SCAN+rVV10): none, so it is a metal. The density of states at the Fermi level, averaged over about 0.1 eV, is 0.79 per eV per atom. Its spin polarisation is 9%, in favour of the minority spin.", "In r²SCAN+rVV10 it is a metal with spin–orbit coupling and without it. The coupling raises the density of states at the Fermi level by 0.01 per eV per atom, to 0.80.", "Spin moments in μB with the coupling (and without it, on the same k-mesh), started from the ground state's own along c: Co 2.27 (2.28), Pt 0.30 (0.30), net 3.02 (3.05) per formula unit. Orbital moments aren't counted.", "In r²SCAN+rVV10 the coupling raises the formation energy by 0.015 eV per atom, to −0.112."]}, "run_times": {"this_calculation": ["r²SCAN+rVV10 single point, 9 runs: from 5 s (4 atoms, 9×9×9 k-mesh, light settings) to 16 s (8 atoms, 432 k-points, spin-polarised, light settings) on 4 vCPUs (Intel Xeon), summing to 76 s.", "r²SCAN+rVV10 single point, 2 runs (spin-polarised): 9 s (16 atoms, 256 k-points, light settings) and 16 s (8 atoms, 810 k-points) on 16 vCPUs.", "r²SCAN+rVV10 relaxation (4 atoms, 686 k-points, spin-polarised, 4 steps): 14 s on 4 vCPUs (Intel Xeon).", "r²SCAN+rVV10 relaxation (4 atoms, 3,456 k-points, spin-polarised, 5 steps): 8 s on 16 vCPUs (Intel Xeon).", "r²SCAN+rVV10 single point (8 atoms, 810 k-points, spin-polarised): 32 s on 16 vCPUs (AMD EPYC).", "r²SCAN+rVV10 single point with band energies (4 atoms, 3,456 k-points, bands at 140 k-points, spin-polarised): 20 s on 4 vCPUs (Intel Xeon).", "r²SCAN+rVV10 single point with density of states (4 atoms, 2,916 k-points, spin-polarised): 14 s on 4 vCPUs (Intel Xeon).", "r²SCAN+rVV10+SOC single point with density of states (4 atoms, 2,916 k-points): 3.5 min on 16 vCPUs (Intel Xeon).", "Together these used 82 vCPU-minutes."]}}